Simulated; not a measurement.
{"formula": "ZrNb3In2C2", "space_group": "P3m1", "property": "optical response and colour of a metal", "method": {"name": "r²SCAN", "program": "dft", "known_error": "In our tests on 21 metals, its reflectance near 633 nm missed the measured one by 4 percentage points in the median, but by 19 to 28 in copper, TiN and AuAl₂, and in an earlier test by 38 in VN."}, "notes": ["The spectrum is that of independent particles, without local fields or spin–orbit coupling. The free electrons' damping isn't calculated, but taken as 0.1 eV. The transitions between bands are smeared by 0.1 eV, and their lifetimes, which would smooth peaks and dips, are left out.", "A reflectance is a flat surface's at normal incidence, and the colour is that of its mirror reflection in daylight. They and ε are means over polarisations. The film is free-standing and has that mean ε, and the sunlight is AM1.5G. The sphere is far smaller than the wavelength, and a value for a range is a mean over photon energy.", "The lowest plasmon is taken as the first energy at which ε₁ rises through zero with an ε₂ under 2, or under 5 if that zero is sharp. The strongest peak of energy loss can lie far higher. Over 8 eV ε₁ often grazes zero, so the plasmon can be many eV wide, and another zero could have counted. Its energy hasn't been tested against measurement."], "values": {"unscreened_plasma_energy_of_free_electrons_eV": 3.25, "least_unscreened_plasma_energy_over_polarisations_eV": 2.48, "polarisation_of_plasmon_and_onset": "across c", "lowest_plasmon_eV": 17.12, "interband_onset_eV": null, "reflectance_percent": {"450 nm": 50, "550 nm": 49, "633 nm": 49, "650 nm": 49}, "permittivity_at_633_nm": {"ε1": 7.9, "ε2": 19}, "interband_ε2": {"0.5 eV": 40, "0.75 eV": 33, "1 eV": 30, "1.25 eV": 26, "1.5 eV": 21, "2 eV": 19, "3 eV": 18, "5 eV": 14}, "colour_CIELAB": {"L*": 75, "a*": 0, "b*": 0, "C*": 0}, "sunlight_absorbed_by_an_opaque_piece_percent": 47, "daylight_through_a_10_nm_film_percent": 23, "width_of_hyperbolic_range_eV": 0.0, "absorption_of_a_small_sphere_in_water_um2_per_um3": {"400 to 700 nm": 11, "700 to 1350 nm": 5.3}, "mean_interband_ε2_from_800_to_2500_nm": 29}, "structure": {"cell": {"a": 3.212, "c": 14.651}, "sites": [["Zr", "1a", 0, 0, 0], ["Nb", "1a", 0, 0, 0.339], ["Nb", "1b", "1/3", "2/3", 0.5001], ["Nb", "1b", "1/3", "2/3", 0.829], ["In", "1a", 0, 0, 0.6645], ["In", "1b", "1/3", "2/3", 0.1742], ["C", "1c", "2/3", "1/3", 0.4192], ["C", "1c", "2/3", "1/3", 0.9101]], "relaxed_in": "r²SCAN", "starting_structure": "a calculated one, made by putting other elements into a structure from the Materials Project or the Crystallography Open Database and relaxing it with the learned potential PET-OMat"}, "ground_state": {"method": "r²SCAN", "program": "dft", "energy_above_hull_meV_per_atom": 13, "magnetic_order": "none"}, "notes_on_the_results": {"notes": ["The free electrons' plasma energy is 3.25 eV (3.6 across c and 2.5 along c). The plasmon is given for light polarised across c, where the crystal conducts best. That polarisation's ε₁ first rises through zero at 0.72 eV, but with an ε₂ of 42 that is too damped to count as a plasmon. The lowest zero that is sharp, or has little loss, is the plasmon at 17.12 eV.", "Up to 8 eV, the mean ε₂ of the transitions between bands has a local peak of 14 at 5.1 eV. For light polarised across c, the ε₂ of the transitions between bands is already over 1 at 0.3 eV, the lowest energy that is looked at, so no onset is given. A clear window, in which it stays under 1 just above the plasmon, is looked for only where the plasmon lies under 5 eV.", "The absorption of a small sphere of it in water has no strong, clear peak between 0.5 and 5 eV, but rises to 33 μm² per μm³ by 5 eV. The sphere's plasmon needs ε₁ near −3.5 and a small ε₂.", "From 3.15 eV to 3.63 eV, ε₁ is negative for one polarisation and positive for another, and that is the widest of several such stretches. But to count as hyperbolic it has to be larger in size than ε₂ in both, and no such range is 0.05 eV wide. Within that stretch it comes nearest at 3.42 eV, where ε is −1.6 + 14i across c and 1.5 + 13i along c."]}, "run_times": {"this_property": ["r²SCAN single point with independent-particle optics (8 atoms, 576 k-points, 104 bands, k·p interpolation between the k-points): 82 s on 4 vCPUs (AMD EPYC)."]}}